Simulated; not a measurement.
{"formula": "BiMnWO6", "space_group": "Cc", "property": "electric field gradients and quadrupole couplings", "method": {"name": "r²SCAN+U (U = 1.7 eV on Mn and 3 eV on W)", "program": "dft", "known_error": "In our tests on 74 crystals, none a known magnet or with a U, 83 quadrupole couplings lay typically 10% from the measured ones, but small ones can be far off, and in four salts with nearly degenerate d orbitals Fe's Mössbauer splittings were mostly 1.6 to 3 times too large."}, "notes": ["The gradients are for atoms at rest. Vzz is the tensor's principal value of largest size. A coupling is the size of eQVzz/h, for the isotope's tabulated quadrupole moment Q (Stone, IAEA, INDC(NDS)-0833, 2021, and for Bi arXiv:2503.19488). A site's number counts its element's sites in the structure's order. The gradients are calculated with harder PAW data than usual, which can change the gradients at elements other than Bi by about a tenth.", "Spin–orbit coupling is left out, which can move the gradients at and beside Bi and W. In our tests it moved some heavy elements' by next to nothing, and Bi's in Bi₂Se₃ by over half.", "The gradients are those of the magnetic state, whose order, uneven filling of the orbitals or slight distortion can give a site a gradient or an asymmetry that the structure's symmetry forbids. Where it makes a site's atoms differ, the largest is given. An NQR line leaves out the hyperfine field of that order, which would split it.", "The remaining notes are on the crystal's structure and ground state.", "In our tests on oxides, the gap in r²SCAN with a U missed measured ones by 0.5 eV on average, and was about as often too wide as too narrow.", "r²SCAN+U can choose the wrong magnetic order, or give one to a crystal that really has none.", "With a U, an order of the d orbitals can distort a crystal far more than it really does."], "caution": "Some of these results are doubtful; see the notes after them.", "values": {"sites": {"Bi": {"Vzz_1e21_V_per_m2": -16.0, "asymmetry": 0.34, "Vzz_axis": "at 42° to its shortest bond (to O)", "isotope": "209Bi", "quadrupole_coupling_size_MHz": 164, "highest_NQR_line_MHz": 27.0}, "Mn": {"Vzz_1e21_V_per_m2": -3.42, "asymmetry": 0.65, "isotope": "55Mn", "quadrupole_coupling_size_MHz": 27.3, "highest_NQR_line_MHz": 7.65}, "W": {"Vzz_1e21_V_per_m2": 12.9, "asymmetry": 0.89}, "O1": {"Vzz_1e21_V_per_m2": 2.21, "asymmetry": 0.9, "isotope": "17O", "quadrupole_coupling_size_MHz": 1.37, "highest_NQR_line_MHz": 0.368}, "O2": {"Vzz_1e21_V_per_m2": -3.17, "asymmetry": 0.98, "isotope": "17O", "quadrupole_coupling_size_MHz": 1.96, "highest_NQR_line_MHz": 0.521}, "O3": {"Vzz_1e21_V_per_m2": 3.21, "asymmetry": 0.59, "isotope": "17O", "quadrupole_coupling_size_MHz": 1.99, "highest_NQR_line_MHz": 0.563}, "O4": {"Vzz_1e21_V_per_m2": 5.42, "asymmetry": 0.47, "isotope": "17O", "quadrupole_coupling_size_MHz": 3.36, "highest_NQR_line_MHz": 0.969}, "O5": {"Vzz_1e21_V_per_m2": -5.94, "asymmetry": 0.75, "isotope": "17O", "quadrupole_coupling_size_MHz": 3.68, "highest_NQR_line_MHz": 1.01}, "O6": {"Vzz_1e21_V_per_m2": -6.17, "asymmetry": 0.41, "isotope": "17O", "quadrupole_coupling_size_MHz": 3.82, "highest_NQR_line_MHz": 1.11}}}, "structure": {"cell": {"a": 5.125, "b": 9.182, "c": 9.994, "beta": 91.13}, "sites": [["Bi", "4a", 0, 0.0062, 0], ["Mn", "4a", 0.0066, 0.3346, 0.2725], ["W", "4a", 0.0079, 0.336, 0.7559], ["O", "4a", 0.1242, 0.4787, 0.6452], ["O", "4a", 0.1843, 0.186, 0.6688], ["O", "4a", 0.1847, 0.1939, 0.1653], ["O", "4a", 0.2948, 0.3322, 0.883], ["O", "4a", 0.3233, 0.3172, 0.3754], ["O", "4a", 0.363, 0.0024, 0.3646]], "relaxed_in": "r²SCAN+U (U = 1.7 eV on Mn and 3 eV on W)", "starting_structure": "a calculated one from the Alexandria database"}, "ground_state": {"method": "r²SCAN+U", "program": "dft", "energy_above_hull_meV_per_atom": 47, "magnetic_order": "ferromagnetic", "kind_of_order_is_decided_in_this_method": false}, "notes_on_the_results": {"notes": ["By Löwdin's projections, Bi's p orbital along the axis of Vzz holds 0.52 electrons, and the two across it 0.47 each on average. These counts move charge from anions to cations, so they compare only between sites with like neighbours, and to about 0.03 electron. In our tests an imbalance of under 0.2 electron followed the gradient poorly.", "Where the asymmetry is near 1, Vzz's sign and axis say little.", "The remaining notes are on the crystal's structure and ground state.", "The crystal's relaxation began in space group P-31c with 18 atoms in the primitive cell, and didn't keep that symmetry.", "The magnetic order is undecided, since the lowest states are too close to rank with confidence.", "The gap depends on the order: in r²SCAN+U and on the same k-points, another state, with opposed spins and no net moment, has a gap that is 0.14 eV wider.", "The electrons with a U may settle in several states, and this is the lowest that a search found in this cell."]}, "run_times": {"this_property": ["r²SCAN+U single point with electric field gradients (18 atoms, 192 k-points, spin-polarised, 800 eV cutoff): 2.0 min on 16 vCPUs (AMD EPYC).", "r²SCAN+U single point (18 atoms, 192 k-points, spin-polarised): 64 s on 16 vCPUs (AMD EPYC).", "Together these used 49 vCPU-minutes."]}}